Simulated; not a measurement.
{"formula": "CsOs(PO4)2", "space_group": "P-3", "property": "a calculation that gave no result", "of": {"calculation": "magnetocrystalline anisotropy", "settings": {"functional": "r2SCAN", "self-consistent": false}}, "method": {"name": "magnetocrystalline anisotropy, for the crystal as relaxed in r²SCAN", "program": "dft"}, "notes": ["The remaining notes are on the crystal's structure and ground state.", "With spin–orbit coupling a gap in r²SCAN is usually too narrow, so it needn't be nearer the real one than the gap without.", "The magnetic orders were compared without spin–orbit coupling, which is strong on Os, and can change which is lowest.", "r²SCAN can choose the wrong magnetic order, or give one to a crystal that really has none."], "caution": "The crystal's structure or ground state is in some doubt; see the notes after the results.", "structure": {"cell": {"a": 4.87, "c": 9.174}, "sites": [["Cs", "1a", 0, 0, 0], ["Os", "1b", 0, 0, 0.5], ["P", "2d", "1/3", "2/3", 0.3138], ["O", "2d", "1/3", "2/3", 0.1524], ["O", "6g", 0.0598, 0.3491, 0.3763]], "relaxed_in": "r²SCAN", "starting_structure": "a calculated one, made by putting other elements into a structure from the Materials Project or the Crystallography Open Database and relaxing it with the learned potential PET-OMat"}, "ground_state": {"method": "r²SCAN", "program": "dft", "energy_above_hull_meV_per_atom": 0, "magnetic_order": "antiferromagnetic"}, "notes_on_the_results": {"notes": ["The anisotropy is not settled, since second variation couldn't be solved, and self-consistent runs alone aren't made for an order of so low a symmetry. The finest k-mesh has 40 points, with a smearing of 0.05 eV.", "The remaining notes are on the crystal's structure and ground state.", "A non-collinear magnetic order, of which none was calculated, is likely to be lower.", "In its magnetic order, a distortion shifts atoms by up to 0.01 Å, which is averaged out in the structure that is given.", "Without a U, the gap in r²SCAN of a compound with moments on an open d shell can be several times too narrow."]}, "run_times": {"this_calculation": ["r²SCAN single point with force-theorem magnetic anisotropy, stopped by an error (24 atoms, 40 k-points, spin-polarised): 86 s on 16 vCPUs (Intel Xeon).", "r²SCAN single point (24 atoms, 40 k-points, spin-polarised): 27 s on 16 vCPUs (Intel Xeon).", "pymatgen, Ewald sums of magnetic dipoles: 1 s on 4 vCPUs (Intel Xeon).", "Together these used 30 vCPU-minutes."]}}